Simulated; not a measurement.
{"property": "capture of carriers at a defect's level", "host": "α-Al₂O₃", "formula": "Al2O3", "space_group": "R-3c", "defect": "Mg on a site of Al next to Zr on a site of Al", "symbol": "Mg_Al–Zr_Al", "level": "(0/-1)", "series": ["Capture at the levels of Mg_Al–Zr_Al in α-Al₂O₃", "Capture at the (0/-1) level of Mg_Al in α-Al₂O₃, alone and with a neighbouring defect", "Capture at the (0/-1) level of Zr_Al in α-Al₂O₃, alone and with a neighbouring defect"], "method": "Every value is calculated by DFT, and not measured, in our plane-wave PAW DFT code. Each is under its method's name: the screened hybrid HSE06; DD-r²SCAN, which is r²SCAN with a share of 1/ε∞ = 0.322 of unscreened exact exchange; the middle-range hybrid HISS; or plain r²SCAN, whose gap is too narrow. The cell has 190 sites, on r²SCAN's lattice, with one mean-value k-point and smooth cutoffs centred on 510 eV (HSE06 and HISS) and 540 eV (DD-r²SCAN and r²SCAN). Each charge's start came from a search of many sites, shapes and spins in r²SCAN and HSE06, on an earlier build. HSE06 relaxed those starts. To find two states that a downhill path joins, one charge's structure is then given the other charge and relaxed. Each method relaxed both states at those spins, and followed each along the line through the minima, with closed shells kept unpolarised. Lower electronic states were searched for at both minima's structures, and not at the other points. The points take a looser SCF tolerance than the default, which moved a test's energy by under 0.2 meV. Where the carrier leaves its orbital on the defect, the difference of the two curves is extended as a straight line. Levels have Kumagai and Oba's correction (Phys. Rev. B 89, 195205), and count from that method's own band edges. The ions beyond the cell are added, as a second vibration that a point charge displaces, to the relaxation energies, Huang–Rhys factors, light, barriers and cross-sections. Cross-sections follow Alkauskas, Yan and Van de Walle (Phys. Rev. B 90, 075202), on each method's anharmonic curves. All take HSE06's electron–phonon coupling with the bands within 26 meV of the edge, uncorrected for the cell's charge, and a point charge's Sommerfeld factor at HSE06's harmonic mean mass. That analysis is by our own code. There is no spin–orbit coupling, dispersion term, vibrational entropy or narrowing of the gap by vibrations.", "lab_check": {"result": "This kind missed most of the marks that were set before it was compared with measurements. Only its levels passed. The figures are HSE06's, mostly for Si, Ge and GaN, and no gate oxide or silicon nitride was checked.", "levels": "Passed in HSE06 and DD-r²SCAN, and missed in the other two. 55 of 57 were found, and missed by 0.13 eV on average (10% of the gap), and by up to 0.67. DD-r²SCAN's missed by 0.13, HISS's by 0.18 and r²SCAN's by 0.28. Differences within a host missed by 0.14 eV, which is 90% of their mean size, though those over 0.2 eV had the right sign in 93% of pairs. The only three in oxides (Ga₂O₃ and ZnO) were all about 0.4 eV too shallow (34 to 71% of their depth). HSE06's gaps of GaN and AlN are 8% too narrow, and the other hybrids' 5 to 16% too wide. Oxides' gaps may be further off.", "relaxation_energies": "Missed. 20 were too large by 0.17 eV on average (53% of the measured mean), as an offset and not a factor, and the other hybrids' were larger still. In GaN about 0.07 eV of that comes from how the measured ones are defined. Changes within a host were good to 28%, and those over 0.1 eV had the right sign in 96% of pairs. Ten phonon energies were 37% too low, largely as they leave out the ions beyond the cell.", "light": "Missed. All 16 energies were too low, by 0.45 eV on average (17%; DD-r²SCAN's missed by 12% and HISS's by 11%) and by up to 1.3 in ZnO, though changes over 0.2 eV within a host all had the right sign. Ten widths in GaN were within 11% on average, but their order was unreliable.", "cross_sections": "Missed badly. 30 of 44 got a value. The 16 that release under three times their relaxation energy were off by a median factor of 10, and by up to 10⁵. The other 14 were off by a median factor of about 6,000, and by up to 10¹⁰ or more, nearly all too low, as were all 7 at attractive centres.", "barriers": "Missed. The cross-sections' own had a value for only 11, which missed by 0.02 eV on average, or as much as their size. Of the 16 classical barriers on the curves, 8 were under 0.1 eV, and the rest were 0.12 to 2.3 eV. So a high barrier or a small cross-section here doesn't show that the real capture is slow."}, "known_error": "A random sample, of 69 levels of 25 defects, was repeated in HSE06 in a cell about twice as large, at one k-point. In gaps over 2 eV the levels moved by 0.3% of the gap on average, the relaxation energies by 1.5% of their mean and the barriers by 5% of theirs. In narrower gaps those were 1.3%, 7% and 27%, the last mostly in a few cases. Cross-sections typically moved under twofold, but at worst by over 10⁵ (in Ge). By the later, fuller set of those repeats, about one in nine distances between the minima, and one in seven Huang–Rhys factors, moved by 10% or more. Searching 26 crossings in all coordinates changed their barriers by about 20% of their mean, and lowered 5 by over 0.1 eV. In a small cell, VASP's HSE06 repeated 172 sums of the two relaxation energies to 0.3% of their mean in the wider gaps, and to 0.5% in the narrower. In one more it ended in another electronic state, and was 55% higher. A barrier that rests on an extended curve is rough. Searching 61 defects again, with three times the random moves, found a lower state at 7 of their 183 stable charges (4%).", "definitions": "Q is the mass-weighted distance along the straight line from the higher charge's minimum (x = 0) to the lower's (x = 1). A charge's relaxation energy is its energy at the other's structure above its own minimum. Its phonon energy is from the cell's curvature along Q about that minimum, and its Huang–Rhys factor counts the phonons in its relaxation. A barrier on the curves is the least classical energy at which the two states meet, with the carrier at its band's edge. Tunnelling or a crossing off the line can make a real activation energy far lower, and a repulsive centre's field adds to it. Marcus's is (released − λ)²/4λ, for the mean relaxation energy λ, where the two are within twofold. A capture is inverted if it releases more than the final charge's relaxation energy. Light's energies are vertical ones, between the level and that band's edge. They're given where they lie in the gap and both charges keep the carrier on the defect, and don't show that it glows. A width is at half height, for a Gaussian. It takes one vibration along the line for all those in the cell, and so is narrower than they would give wherever soft and stiff ones both take part. A cross-section is for direct capture by many phonons alone, into one final structure, and is the coefficient over √(3kT/m), with the density-of-states mass. It leaves out capture through excited or hydrogen-like states, other vibrations, Auger capture and light, so a real one can be far larger. The carrier is taken to be in its band, though many oxides trap holes by themselves. A host's atom between the sites, with an empty site beside it, has sometimes just swung aside by about 1 Å, with its bonds whole. A small v is a vacancy.", "band_gap_eV": {"HSE06": 8.11, "DD-r²SCAN": 10.15, "HISS": 9.45, "r²SCAN": 7.15}, "level_above_valence_band_eV": {"HSE06": 6.56, "DD-r²SCAN": 7.54, "HISS": 7.14, "r²SCAN": 5.83}, "distance_between_the_minima_u½Å": {"HSE06": 1.12, "DD-r²SCAN": 1.14, "HISS": 1.13, "r²SCAN": 1.14}, "longest_move_of_an_atom_Å": {"HSE06": 0.1, "DD-r²SCAN": 0.1, "HISS": 0.1, "r²SCAN": 0.1}, "part_of_each_relaxation_energy_from_ions_beyond_the_cell_eV": 0.39, "states": [{"charge": 0, "net_spin_μB": 0, "structure_in_HSE06": "One Mg lies on a 6-fold site of Al, with 6 O at 1.90 to 2.14 Å. One Zr lies on a 6-fold site of Al, with 6 O at 1.95 to 2.17 Å. Those two atoms are 2.89 Å apart.", "relaxation_energy_eV": {"HSE06": 1.16, "DD-r²SCAN": 1.22, "HISS": 1.22, "r²SCAN": 1.14}, "phonon_energy_meV": {"HSE06": 73, "DD-r²SCAN": 74, "HISS": 75, "r²SCAN": 71}, "Huang_Rhys_factor": {"HSE06": 14.0, "DD-r²SCAN": 15.0, "HISS": 15.0, "r²SCAN": 14.0}}, {"charge": -1, "net_spin_μB": 1, "structure_in_HSE06": "One Mg lies on a 6-fold site of Al, with 6 O at 1.91 to 2.13 Å. One Zr lies on a 6-fold site of Al, with 6 O at 1.97 to 2.21 Å. Those two atoms are 2.83 Å apart.", "relaxation_energy_eV": {"HSE06": 1.18, "DD-r²SCAN": 1.24, "HISS": 1.24, "r²SCAN": 1.16}, "phonon_energy_meV": {"HSE06": 71, "DD-r²SCAN": 73, "HISS": 74, "r²SCAN": 69}, "Huang_Rhys_factor": {"HSE06": 15.0, "DD-r²SCAN": 15.0, "HISS": 15.0, "r²SCAN": 15.0}}], "electron_capture": {"reaction": "Mg_Al–Zr_Al(0) + e⁻ → Mg_Al–Zr_Al(-1)", "centre": "neutral", "energy_released_eV": {"HSE06": 1.55, "DD-r²SCAN": 2.61, "HISS": 2.31, "r²SCAN": 1.32}, "barrier_rests_on_an_extended_curve_in": "HSE06, DD-r²SCAN and r²SCAN", "barrier_on_the_curves_eV": {"HSE06": 0.03, "r²SCAN": 0.01}, "Marcus's_barrier_eV": {"HSE06": 0.03, "DD-r²SCAN": 0.38, "HISS": 0.24, "r²SCAN": 0.01}, "emitted_light_eV": {"HSE06": 0.37, "DD-r²SCAN": 1.37, "HISS": 1.07, "r²SCAN": 0.17}, "its_width_at_0_K_eV": {"DD-r²SCAN": 0.77, "HISS": 0.77}, "absorbed_light_that_frees_the_carrier_eV": {"HSE06": 2.72, "DD-r²SCAN": 3.83, "HISS": 3.53, "r²SCAN": 2.47}, "direct_multiphonon_cross_section_at_300_K_cm²": {"HSE06": 1.3e-15, "DD-r²SCAN": 5.7e-18, "HISS": 5.1e-17, "r²SCAN": 2e-15}, "its_range_among_the_hybrids_in_decades": 2.4, "in_HSE06": {"coupling_eV_per_u½Å": 0.041, "coupling_taken_at": "Mg_Al–Zr_Al(-1)", "Sommerfeld_factor_at_300_K": 1.0, "coefficient_at_300_K_cm³_per_s": 2.5e-08, "cross_section_cm²": {"150 K": 1.8e-15, "450 K": 1.1e-15}, "its_activation_energy_near_300_K_eV": -0.01}}, "hole_capture": {"reaction": "Mg_Al–Zr_Al(-1) + h⁺ → Mg_Al–Zr_Al(0)", "centre": "attractive", "energy_released_eV": {"HSE06": 6.56, "DD-r²SCAN": 7.54, "HISS": 7.14, "r²SCAN": 5.83}, "barrier_on_the_curves_eV": {"HSE06": "over 2.5", "DD-r²SCAN": "over 2.5", "HISS": "over 2.5", "r²SCAN": "over 2.5"}, "Marcus's_barrier_eV": {"HSE06": "over 2.5", "DD-r²SCAN": "over 2.5", "HISS": "over 2.5", "r²SCAN": "over 2.5"}, "emitted_light_eV": {"HSE06": 5.4, "DD-r²SCAN": 6.32, "HISS": 5.92, "r²SCAN": 4.69}, "its_width_at_0_K_eV": {"HSE06": 0.73, "DD-r²SCAN": 0.75, "HISS": 0.75, "r²SCAN": 0.72}, "absorbed_light_that_frees_the_carrier_eV": {"HSE06": 7.74, "DD-r²SCAN": 8.78, "HISS": 8.38, "r²SCAN": 6.99}, "doubts_on_the_cross_section": "In HSE06 the capture releases over three times its relaxation energy, where one vibration gives far too little, and other routes usually take over. An attractive centre often captures much faster through its hydrogen-like states.", "direct_multiphonon_cross_section_at_300_K_cm²": {"HSE06": "under 1e-24", "DD-r²SCAN": "under 1e-24", "HISS": "under 1e-24", "r²SCAN": "under 1e-24"}, "in_HSE06": {"coupling_eV_per_u½Å": 0.01, "coupling_taken_at": "Mg_Al–Zr_Al(0)", "Sommerfeld_factor_at_300_K": 15.0}}, "agreement_between_methods": {"the_level_lies": {"in the gap's upper half": "HSE06, DD-r²SCAN, HISS and r²SCAN"}, "the_lower_barrier_on_the_curves_is": {"the electron's": "HSE06, DD-r²SCAN, HISS and r²SCAN"}, "the_electron's_capture_is": {"inverted": "HSE06, DD-r²SCAN, HISS and r²SCAN"}, "the_hole's_capture_is": {"inverted": "HSE06, DD-r²SCAN, HISS and r²SCAN"}, "range_of_λ_among_the_hybrids_as_percent_of_its_mean": 5}, "atoms_in_HSE06": {"orbital_that_takes_the_carrier": "By Löwdin's projections at x = 0.5 and one k-point, which can make like atoms differ, it has 83% on Zr1 (mostly d), and 0% on the half of the atoms that is furthest from the defect.", "bonds_and_near_distances_that_change_most_Å_from_0_to_-1": ["O4–Zr1 1.982 → 2.092", "O6–Zr1 2.002 → 2.091", "O5–Zr1 2.076 → 2.148", "O4–Al1 2.009 → 1.940", "O6–Al3 1.937 → 1.872", "O4–Al2 1.919 → 1.862"], "columns": "atom | place at x = 0, in Å from the defect's middle | move to x = 1, in Å | moments at x = 0 and 1, in μB | Bader charges likewise", "nearest_atoms": ["Mg1 | 0.01 -1.40 0.35 | -0.01 0.03 0.00 | 0.00 0.01 | 1.74 1.74", "Zr1 | -0.01 1.40 -0.35 | 0.05 -0.02 -0.01 | 0.00 0.70 | 2.70 2.17", "O1 | -1.01 -2.79 1.14 | 0.00 0.01 0.00 | 0.00 0.00 | -1.72 -1.72", "O2 | 1.78 -1.42 1.13 | 0.00 0.00 0.00 | 0.00 0.00 | -1.72 -1.72", "O3 | 0.86 -0.15 -1.16 | 0.02 -0.06 -0.04 | 0.00 0.01 | -1.56 -1.60", "O4 | -1.83 1.56 -1.11 | -0.06 0.02 -0.01 | 0.00 0.04 | -1.60 -1.67", "O5 | -0.76 0.24 1.20 | -0.03 -0.03 0.05 | 0.00 0.03 | -1.61 -1.65", "O6 | 0.99 2.96 -1.10 | 0.06 0.08 -0.02 | 0.00 0.05 | -1.60 -1.67", "O7 | 0.76 -2.63 -1.13 | 0.00 -0.02 0.00 | 0.00 0.00 | -1.72 -1.72", "O8 | -1.49 -1.29 -1.11 | -0.01 -0.01 0.00 | 0.00 0.00 | -1.72 -1.72", "O9 | 1.51 1.49 1.14 | 0.04 0.02 0.06 | 0.00 0.03 | -1.64 -1.66", "O10 | -0.79 2.77 1.14 | 0.00 0.00 0.01 | 0.00 0.00 | -1.65 -1.67", "Al1 | -2.46 2.87 0.28 | 0.03 -0.03 -0.02 | 0.00 0.01 | 2.59 2.59", "Al2 | -2.43 2.83 -2.42 | 0.01 -0.01 0.01 | 0.00 0.01 | 2.59 2.59", "Al3 | 2.41 2.85 -2.42 | -0.01 0.02 0.01 | 0.00 0.01 | 2.59 2.59"]}, "curves_in_HSE06": {"columns": "x | Q in u½Å | the cell's energy in eV above its own minimum, of Mg_Al–Zr_Al(0) | of Mg_Al–Zr_Al(-1). Brackets mark a point that the curve leaves out, as one charge's electrons are changing their state there or before it, and a dash one that wasn't obtained.", "points": ["-1.74 | -1.95 | 2.610 | –", "-1.29 | -1.45 | 1.409 | –", "-0.86 | -0.96 | 0.608 | (2.538)", "-0.42 | -0.47 | 0.145 | (1.590)", "0.00 | 0.00 | 0.000 | 0.785", "0.25 | 0.28 | 0.050 | 0.439", "0.50 | 0.56 | 0.196 | 0.194", "0.75 | 0.84 | 0.437 | 0.048", "1.00 | 1.12 | 0.770 | 0.000", "1.43 | 1.60 | 1.539 | 0.137", "1.89 | 2.13 | 2.666 | 0.595", "2.37 | 2.67 | 4.125 | 1.395", "2.89 | 3.24 | 5.986 | 2.594"]}, "host_crystal": {"primitive_cell_Å": ["-4.7596 0.0000 0.0000", "2.3798 -4.1219 0.0000", "-2.3798 1.3740 4.3321"], "supercell_matrix": [[-2, -3, -1], [0, 2, -1], [3, 0, -1]], "nearest_image_Å": 12.7, "means_over_directions_in_r²SCAN": {"optical_permittivity": 3.1, "static_permittivity": 10.1, "mean_longitudinal_optical_phonon_meV": 108}, "masses_of_one_band_and_valley_in_HSE06": {"electron": {"density_of_states": 0.38, "harmonic_mean": 0.38}, "hole": {"density_of_states": 2.1, "harmonic_mean": 0.9}}}, "run_times": ["HSE06 relaxation and search for lower electronic states in our DFT code, 3 runs (190 atoms): 18 to 28 s each on one H100.", "HSE06 in our DFT code: both charges' relaxations, the points of both curves, and the searches for lower electronic states (190 atoms): 225 s on one H100.", "HSE06 relaxation of the perfect supercell, and band edges in the primitive cell, in our DFT code (190 atoms): 22 s on one H200.", "HSE06 electron–phonon couplings with the band edges in our DFT code (190 atoms): 120 s on one H100.", "DD-r²SCAN in our DFT code: both charges' relaxations, the points of both curves, and the searches for lower electronic states (190 atoms): 257 s on one H100.", "DD-r²SCAN relaxation of the perfect supercell, and band edges in the primitive cell, in our DFT code (190 atoms): 14 s on one H200.", "HISS in our DFT code: both charges' relaxations, the points of both curves, and the searches for lower electronic states (190 atoms): 308 s on one H100.", "HISS relaxation of the perfect supercell, and band edges in the primitive cell, in our DFT code (190 atoms): 28 s on one H200.", "r²SCAN in our DFT code: both charges' relaxations, the points of both curves, and the searches for lower electronic states (190 atoms): 611 s on 32 vCPUs (Intel Xeon 6975P-C).", "r²SCAN relaxation of the perfect supercell, and band edges in the primitive cell, in our DFT code (190 atoms): 12 s on 32 vCPUs (AMD EPYC)."]}